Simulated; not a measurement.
{"formula": "La4Zr3O12", "space_group": "P-1", "property": "electronic permittivity and Born charges", "method": {"name": "HSE06 perturbation theory, with the ions held, on the structure from r²SCAN", "program": "dft", "known_error": "In our tests of HSE06 on 19 crystals without moments, the electronic permittivity was typically 2% from the measured one, and at worst 35% too low."}, "notes": ["Those differ slightly, which adds to the error of any difference between the runs, and can by itself fail a check.", "The indices and the reflectance, at normal incidence, hold well below the gap and above the vibrations, and the polarisability is by Clausius and Mossotti's relation. A single permittivity is a mean over directions, and the single index and the reflectance follow from the mean electronic permittivity. The principal indices are listed lowest first, and the birefringence is their spread.", "Tensors have x along a and y in the plane of a and b, and a Born tensor is that of the atom at its site's listed position, with a row for each direction of the field. An element's sites are numbered in the structure's order.", "The structure's stability wasn't tested in HSE06.", "The remaining notes are on the crystal's structure and ground state.", "The gap in r²SCAN is typically 20 to 30% too narrow, by our tests."], "caution": "Some of these results are doubtful; see the notes after them.", "structure": {"cell": {"a": 6.545, "b": 6.63, "c": 6.856, "alpha": 99.53, "beta": 97.07, "gamma": 100.71}, "sites": [["La", "2i", 0.2941, 0.1359, 0.6011], ["La", "2i", 0.3801, 0.701, 0.871], ["Zr", "1a", 0, 0, 0], ["Zr", "2i", 0.1546, 0.5958, 0.3372], ["O", "2i", 0.006, 0.3111, 0.1427], ["O", "2i", 0.0803, 0.8875, 0.2807], ["O", "2i", 0.1611, 0.4363, 0.5769], ["O", "2i", 0.3059, 0.0599, 0.9381], ["O", "2i", 0.3943, 0.8055, 0.5568], ["O", "2i", 0.4108, 0.5848, 0.1891]], "relaxed_in": "r²SCAN", "starting_structure": "a guess, made by putting other elements into another crystal's structure, and relaxing or resizing it with learned potentials"}, "values": {"electronic_permittivity": 4.07, "refractive_index": 2.02, "principal_refractive_indices": [1.992, 2.022, 2.041], "birefringence": 0.049, "reflectance_below_the_gap": 0.114, "electronic_polarisability_Å3_per_formula_unit": 34.4, "electronic_permittivity_tensor": [[4.06, 0.01, -0.05], [0.01, 4.16, 0.02], [-0.05, 0.02, 4.0]], "born_charges_e": [{"site": "La1", "mean": 4.06, "tensor": [[4.2, -0.15, -0.2], [-0.34, 4.37, 0.16], [-0.13, 0.18, 3.62]]}, {"site": "La2", "mean": 4.1, "tensor": [[3.97, -0.2, 0.4], [-0.17, 3.85, -0.06], [0.43, -0.1, 4.49]]}, {"site": "Zr1", "mean": 5.54, "tensor": [[5.52, -0.32, -0.65], [-0.42, 5.87, -0.33], [-0.94, 0.14, 5.24]]}, {"site": "Zr2", "mean": 5.01, "tensor": [[4.94, 0.68, -0.24], [0.93, 5.34, 0.28], [-0.21, 0.08, 4.75]]}, {"site": "O1", "mean": -2.7, "tensor": [[-2.22, -0.06, -0.09], [0.01, -3.51, -1.3], [-0.03, -1.43, -2.36]]}, {"site": "O2", "mean": -2.6, "tensor": [[-2.08, 0.43, -0.31], [0.47, -2.95, 0.56], [-0.29, 0.6, -2.77]]}, {"site": "O3", "mean": -2.61, "tensor": [[-2.54, 0.15, -0.01], [0.18, -2.86, 0.5], [0.09, 0.58, -2.43]]}, {"site": "O4", "mean": -2.7, "tensor": [[-3.35, -0.47, 0.11], [-0.42, -2.35, 0.07], [0.09, -0.02, -2.41]]}, {"site": "O5", "mean": -2.66, "tensor": [[-2.47, -0.23, 0.1], [-0.32, -2.67, -0.18], [0.04, -0.05, -2.85]]}, {"site": "O6", "mean": -2.67, "tensor": [[-3.21, 0.02, 0.58], [-0.13, -2.14, 0.15], [0.48, 0.09, -2.65]]}]}, "ground_state": {"method": "r²SCAN", "program": "dft", "energy_above_hull_meV_per_atom": 41, "magnetic_order": "none"}, "notes_on_the_results": {"notes": ["The field's k-mesh was a little too coarse. So HSE06's response is corrected by two thirds of the change that r²SCAN shows from that mesh to a converged one, since HSE06's electronic permittivity changed by about that share in our tests. Uncorrected, the mean electronic permittivity is 4.04.", "The remaining notes are on the crystal's structure and ground state.", "Learned potentials relaxed some other structures of this formula and put them higher, and DFT didn't calculate them, so one may still be lower."]}, "run_times": {"this_property": ["HSE06 single point (19 atoms, 12 k-points): 18 s on 16 vCPUs (AMD EPYC).", "HSE06 DFPT permittivity and Born charges with their ground state (19 atoms, 12 k-points): 9.6 min on 16 vCPUs (AMD EPYC).", "r²SCAN DFPT permittivity and Born charges with their ground state (19 atoms, 12 k-points): 45 s on 16 vCPUs (AMD EPYC).", "r²SCAN DFPT permittivity and Born charges with their ground state (19 atoms, 36 k-points, further k-points of its own for the field's response): 21 s on 16 vCPUs (AMD EPYC).", "Together these used 2.9 vCPU-hours."]}}